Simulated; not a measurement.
{"formula": "ZrNb5C5", "space_group": "C2/m", "property": "optical response and colour of a metal", "method": {"name": "r²SCAN", "program": "dft", "known_error": "In our tests on 21 metals, its reflectance near 633 nm missed the measured one by 4 percentage points in the median, but by 19 to 28 in copper, TiN and AuAl₂, and in an earlier test by 38 in VN."}, "notes": ["The spectrum is that of independent particles, without local fields or spin–orbit coupling. The free electrons' damping isn't calculated, but taken as 0.1 eV. The transitions between bands are smeared by 0.1 eV, and their lifetimes, which would smooth peaks and dips, are left out.", "A reflectance is a flat surface's at normal incidence, and the colour is that of its mirror reflection in daylight. They and ε are means over polarisations. The film is free-standing and has that mean ε, and the sunlight is AM1.5G. The sphere is far smaller than the wavelength, and a value for a range is a mean over photon energy.", "The lowest plasmon is taken as the first energy at which ε₁ rises through zero with an ε₂ under 2, or under 5 if that zero is sharp. The strongest peak of energy loss can lie far higher. Over 8 eV ε₁ often grazes zero, so the plasmon can be many eV wide, and another zero could have counted. Its energy hasn't been tested against measurement."], "values": {"unscreened_plasma_energy_of_free_electrons_eV": 3.54, "least_unscreened_plasma_energy_over_polarisations_eV": 3.01, "polarisation_of_plasmon_and_onset": "in the direction in which the crystal conducts best", "lowest_plasmon_eV": 22.41, "interband_onset_eV": null, "reflectance_percent": {"450 nm": 46, "550 nm": 53, "633 nm": 53, "650 nm": 52}, "permittivity_at_633_nm": {"ε1": 5.4, "ε2": 22}, "interband_ε2": {"0.5 eV": 57, "0.75 eV": 40, "1 eV": 31, "1.25 eV": 27, "1.5 eV": 22, "2 eV": 22, "3 eV": 13, "5 eV": 12}, "colour_CIELAB": {"L*": 77, "a*": -1, "b*": 6, "C*": 6}, "sunlight_absorbed_by_an_opaque_piece_percent": 46, "daylight_through_a_10_nm_film_percent": 22, "width_of_hyperbolic_range_eV": 0.0, "absorption_of_a_small_sphere_in_water_um2_per_um3": {"400 to 700 nm": 13, "700 to 1350 nm": 5.2}, "mean_interband_ε2_from_800_to_2500_nm": 33}, "structure": {"cell": {"a": 10.04, "b": 4.536, "c": 6.342, "beta": 108.6}, "sites": [["Zr", "2a", 0, 0, 0], ["Nb", "2c", 0, 0, 0.5], ["Nb", "4i", 0.3256, 0, 0.6682], ["Nb", "4i", 0.3288, 0, 0.1599], ["C", "2b", 0, 0.5, 0], ["C", "4i", 0.1682, 0, 0.34], ["C", "4i", 0.1708, 0, 0.8312]], "relaxed_in": "r²SCAN", "starting_structure": "a calculated one from the Alexandria database"}, "ground_state": {"method": "r²SCAN", "program": "dft", "energy_above_hull_meV_per_atom": 48, "magnetic_order": "none"}, "notes_on_the_results": {"notes": ["The free electrons' plasma energy is 3.54 eV (3.8 along b, 3.7 at 6° from c and 3.0 nearly perpendicular to the bc plane). The plasmon is given for light polarised in the direction in which the crystal conducts best. That polarisation's ε₁ first rises through zero at 0.95 eV, but with an ε₂ of 22 that is too damped to count as a plasmon. The lowest zero that is sharp, or has little loss, is the plasmon at 22.41 eV.", "For light polarised in the direction in which the crystal conducts best, the ε₂ of the transitions between bands is already over 1 at 0.3 eV, the lowest energy that is looked at, so no onset is given. A clear window, in which it stays under 1 just above the plasmon, is looked for only where the plasmon lies under 5 eV.", "At 633 nm, depending on the polarisation, the reflectance runs from 50 to 54%, a contrast of 4 points.", "The absorption of a small sphere of it in water has no strong, clear peak between 0.5 and 5 eV, but rises to 40 μm² per μm³ by 5 eV. The sphere's plasmon needs ε₁ near −3.5 and a small ε₂.", "From 0.95 eV to 1.58 eV, ε₁ is negative for one polarisation and positive for another, and that is the widest of several such stretches. But to count as hyperbolic it has to be larger in size than ε₂ in both, and no such range is 0.05 eV wide. Within that stretch it comes nearest at 1.24 eV, where ε is −4.1 + 33i at 37° from c and 6.6 + 21i along b."]}, "run_times": {"this_property": ["r²SCAN single point with independent-particle optics (11 atoms, 480 k-points, 74 empty bands): 18 min on 16 vCPUs (AMD EPYC)."]}}